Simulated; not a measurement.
{"formula": "MnNi2Cu", "space_group": "P4/mmm", "property": "magnetic moments under pressure", "method": {"name": "r²SCAN, from cells of slightly less and more volume with the shape and atoms relaxed, at 0 K", "program": "dft", "known_error": "In our tests of r²SCAN on three strongly magnetic metals, the net moment's fall with pressure was within 12% of the measured one in two of them, but three times too small in YFe₂, and in 29 crystals whose d ln m/d ln V was 1 or more, another meta-GGA found no magnetic order in half, and typically differed by a factor of two in the rest."}, "notes": ["The remaining notes are on the crystal's structure and ground state.", "r²SCAN can give a metal moments that are too large, or that the real one lacks, and can choose the wrong order."], "values": {"log_moment_slope_with_log_volume": 0.54, "hydrostatic_bulk_modulus_GPa": 174}, "structure": {"cell": {"a": 3.633, "c": 3.465}, "sites": [["Mn", "1a", 0, 0, 0], ["Ni", "2e", 0, 0.5, 0.5], ["Cu", "1c", 0.5, 0.5, 0]], "relaxed_in": "r²SCAN", "starting_structure": "a calculated one from the Alexandria database"}, "ground_state": {"method": "r²SCAN", "program": "dft", "energy_above_hull_meV_per_atom": 41, "magnetic_order": "ferromagnetic"}, "notes_on_the_results": {"notes": ["With 2% less and more volume (steps of 0.02 in ln V), and the shape and atoms relaxed, in the same magnetic order, the pressure changes by +3.65 and −3.30 GPa, which is a bulk modulus of 174 GPa. Each 1% of volume changes a by 0.34% and c by 0.32%.", "The integral of the spin density's size, which is 1.35 μB per atom, changes by −1.08% when squeezed and by +1.10% when stretched, so d ln m/d ln V is 0.54. The net moment changes by −0.045 and +0.046 μB per formula unit."]}, "run_times": {"this_property": ["r²SCAN relaxation in a fixed cell, 7 runs (4 atoms, 4,394 k-points, spin-polarised, 1 step): 11 to 23 s each on 16 vCPUs, summing to 1.8 min."]}}